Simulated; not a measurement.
{"formula": "C8H7NO4", "space_group": "P2_1/c", "property": "orbital make-up of the electronic states", "method": {"name": "r²SCAN+rVV10, with Löwdin's projections of the states", "program": "our DFT code", "known_error": "In our tests on 61 crystals, our DFT code and VASP agreed within 0.05 eV on a centre and 1 point on a share nine times in ten, but another choice of orbitals often changes a share by 10 to 60% of itself, and typically moves a centre by 0.1 eV, or by 0.3 for an early metal's d and 0.7 for a metal's p."}, "notes": ["Our DFT code projects the states on free atoms' orbitals, made orthogonal by Löwdin's method, and our own script averages over energy, so counts and shares are approximate.", "A shell's centre is the mean energy of the middle 80% of its filled states, over all its element's atoms, and its marks are the means around their 10% and 90% points. Its count includes its share of the bonds, so a formally empty shell has one too.", "What a shell has below the lowest energy that is counted, as in the 2s bands of N, O and F, is left out, so its count can be short.", "Energies are from the valence-band top, and states are counted down to −12 eV. A shell may have gaps between its marks, so its centre is a mean and needn't be a level. Weight in a distant band can pull a mark far out, and the centre too.", "The shares of the highest filled and the lowest empty state are means over any states that are degenerate with them. Those within 0.3 eV can differ, since a flatter band nearby can outweigh that state.", "The rest of the states lies in shells that aren't named, such as most elements' outer s, or in no orbital, as between the atoms.", "The remaining notes are on the crystal's structure and ground state.", "In a crystal of molecules, the gap in r²SCAN+rVV10 was typically 35 to 45% narrower than by G₀W₀ in our tests."], "values": {"filled_shells": {"C 2p": {"electrons_per_atom": 2.7, "centre_eV": -4.05, "lower_mark_eV": -8.7, "upper_mark_eV": -0.4}, "H 1s": {"electrons_per_atom": 0.7, "centre_eV": -4.65, "lower_mark_eV": -9.3, "upper_mark_eV": -1.9}, "O 2p": {"electrons_per_atom": 4.4, "centre_eV": -2.78, "lower_mark_eV": -7.3, "upper_mark_eV": -0.3}, "N 2p": {"electrons_per_atom": 2.0, "centre_eV": -7.17, "lower_mark_eV": -9.0, "upper_mark_eV": -5.7}}, "shares_within_0.3_eV_of_the_valence_band_top_percent": {"C 2p": 50, "O 2p": 47, "H 1s": 1, "the rest": 2}, "shares_within_0.3_eV_of_the_conduction_band_bottom_percent": {"O 2p": 42, "C 2p": 29, "N 2p": 26, "the rest": 3}, "shares_of_the_highest_filled_state_percent": {"C 2p": 65, "O 2p": 32, "H 1s": 2, "the rest": 1}, "shares_of_the_lowest_empty_state_percent": {"O 2p": 42, "C 2p": 31, "N 2p": 24, "the rest": 3}}, "structure": {"cell": {"a": 7.075, "b": 11.642, "c": 9.422, "beta": 99.36}, "sites": [["C", "4e", 0.0007, 0.0956, 0.2384], ["C", "4e", 0.1353, 0.1334, 0.3673], ["C", "4e", 0.1827, 0.249, 0.392], ["C", "4e", 0.1994, 0.6501, 0.4733], ["C", "4e", 0.214, 0.0499, 0.4648], ["C", "4e", 0.3101, 0.2187, 0.0135], ["C", "4e", 0.34, 0.0847, 0.5855], ["C", "4e", 0.391, 0.1991, 0.6115], ["H", "4e", 0.1186, 0.1864, 0.8168], ["H", "4e", 0.1251, 0.597, 0.5419], ["H", "4e", 0.1773, 0.5397, 0.9461], ["H", "4e", 0.2473, 0.7301, 0.5265], ["H", "4e", 0.3196, 0.6026, 0.4436], ["H", "4e", 0.3454, 0.1289, 0.0329], ["H", "4e", 0.4904, 0.223, 0.7066], ["O", "4e", 0.0408, 0.0043, 0.7879], ["O", "4e", 0.0696, 0.6828, 0.3452], ["O", "4e", 0.3785, 0.6029, 0.1643], ["O", "4e", 0.4731, 0.5303, 0.7014], ["N", "4e", 0.4207, 0.5018, 0.1899]], "relaxed_in": "r²SCAN+rVV10", "starting_structure": "a measured one from the Crystallography Open Database"}, "ground_state": {"method": "r²SCAN+rVV10", "program": "our DFT code", "energy_above_hull_meV_per_atom": 386, "magnetic_order": "none"}, "notes_on_the_results": {"notes": ["The remaining notes are on the crystal's structure and ground state.", "Its volume ends 9% smaller than in the measured structure from which it began. The calculation leaves out thermal and zero-point expansion."]}, "run_times": {"this_property": ["Our DFT code, r²SCAN+rVV10 single point with density of states (80 atoms, 36 k-points, 240-point k-mesh for the density of states): 92 s on 16 vCPUs (AMD EPYC)."]}}